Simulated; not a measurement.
{"formula": "NaLuCl4", "space_group": "Pbcn", "property": "effective masses", "method": {"name": "r²SCAN+rVV10 without spin–orbit coupling or phonons, as the bare bands' conductivity masses, averaged over each edge's carriers at 300 K", "program": "The DFT code and BoltzTraP2 26.3.1", "known_error": "We have no test on bands as narrow as its holes', whose masses depend strongly on the functional, and whose real carriers often hop as small polarons, while in our tests the electrons' masses of 12 semiconductors were 8% off HSE06's."}, "notes": ["A carrier's mass is the harmonic mean over directions.", "The distance to the next band is the least at one k-point, among the states within 0.1 eV of the edge.", "Coordinates of k are in the reciprocal axes of the conventional cell.", "The remaining notes are on the crystal's structure and ground state.", "The gap of a halide in r²SCAN+rVV10 is typically 25 to 35% too narrow, by our tests."], "caution": "Some of these results are doubtful; see the notes after them.", "structure": {"cell": {"a": 6.1, "b": 15.686, "c": 6.531}, "sites": [["Na", "4c", 0, 0.181, 0.25], ["Lu", "4c", 0, 0.4271, 0.25], ["Cl", "8d", 0.2371, 0.4495, 0.5766], ["Cl", "8d", 0.2437, 0.3162, 0.0969]], "relaxed_in": "r²SCAN+rVV10", "starting_structure": "a calculated one from the Materials Project"}, "values": {"electron_mass_mₑ": 2.1, "electron_masses_by_direction_mₑ": {"along c": 0.95, "along a": 4.1, "along b": 8.7}, "electron_density_of_states_mass_mₑ": 3.8, "effective_density_of_conduction_states_at_300_K_per_cm3": 1.9e+20, "conduction_bottom_at": "near k = (0.03, 0.08, 0.46)", "distance_to_the_next_conduction_band_eV": 0.0, "hole_mass_mₑ": 9.9, "hole_masses_by_direction_mₑ": {"along a": 7.8, "along c": 9.1, "along b": 15}, "hole_density_of_states_mass_mₑ": 11, "effective_density_of_valence_states_at_300_K_per_cm3": 8.5e+20, "valence_top_at": "Γ", "distance_to_the_next_valence_band_eV": 0.0}, "ground_state": {"method": "r²SCAN+rVV10", "program": "dft", "energy_above_hull_meV_per_atom": 0, "magnetic_order": "none"}, "notes_on_the_results": {"notes": ["A check of the slopes at some points suggests that the interpolation makes the holes about 11% too heavy."]}, "run_times": {"this_property": ["r²SCAN+rVV10 single point with band energies, 6 runs (24 atoms, 18 k-points): from 12 s (bands at 24 k-points) to 62 s (bands at 320 k-points) on 16 vCPUs (AMD EPYC), summing to 4.2 min.", "r²SCAN+rVV10 single point with band energies (24 atoms, 18 k-points, bands at 2 k-points): 20 s on 4 vCPUs (AMD EPYC).", "BoltzTraP2, band interpolation and Boltzmann transport (24 atoms, 18 bands, 545 irreducible k-points): 13 s on 4 vCPUs (AMD EPYC).", "Together these used 70 vCPU-minutes."]}}